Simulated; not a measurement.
{"formula": "Ba3PuSe7", "space_group": "Imm2", "property": "band gap", "method": {"name": "HSE06, without phonons or spin–orbit coupling", "program": "dft", "known_error": "We have no test on such magnets, and in our tests on four magnetic dioxides of actinides HSE06 missed the measured gap by 0.3 eV on average."}, "notes": ["The least direct gap is taken within one spin.", "HSE06's band edges were sought on its k-mesh, at points where the ground state's bands lie at or near their edges, and where its own levels pointed to a narrower gap. So a place that symmetry doesn't fix is usually taken from those bands, and is only rough.", "Spin–orbit coupling, which is left out, splits a partly filled f shell, and may change this gap markedly.", "Coordinates of k are in the reciprocal axes of the conventional cell.", "The remaining notes are on the crystal's structure and ground state.", "A partly filled 5f shell has several states in r²SCAN, and a calculation can end in one that is up to 0.1 eV per atom above the lowest, with another gap and another ranking of the magnetic orders.", "r²SCAN puts the filled 5f levels of plutonium too high and the empty ones too low, so the real gap may be much wider than r²SCAN's.", "r²SCAN+rVV10 can choose the wrong magnetic order, or give one to a crystal that really has none."], "caution": "The crystal's structure or ground state is in some doubt; see the notes after the results.", "values": {"band_gap_eV": 1.14, "gap_type": "indirect", "valence_top_at": "Γ", "conduction_bottom_at": "near k = (0.5, 0.5, 0.5)", "least_direct_gap_eV": 1.3, "least_direct_gap_at": "Γ", "band_gap_with_spin_orbit_eV": null}, "structure": {"cell": {"a": 5.758, "b": 12.382, "c": 9.454}, "sites": [["Ba", "2a", 0, 0, 0], ["Ba", "4d", 0, 0.2592, 0.29], ["Pu", "2b", 0, 0.5, 0.9099], ["Se", "2a", 0, 0, 0.3566], ["Se", "4c", 0.294, 0, 0.6956], ["Se", "4d", 0, 0.2687, 0.9455], ["Se", "4d", 0, 0.4041, 0.618]], "relaxed_in": "r²SCAN+rVV10", "starting_structure": "a guess, made by putting other elements into another crystal's structure, and relaxing or resizing it with learned potentials"}, "ground_state": {"method": "r²SCAN+rVV10", "program": "dft", "energy_above_hull_meV_per_atom": 7, "band_gap_eV": 0.59, "band_gap_with_spin_orbit_eV": 0.58, "magnetic_order": "ferromagnetic", "kind_of_order_is_decided_in_this_method": false}, "notes_on_the_results": {"notes": ["Both edges belong to the majority spin.", "HSE06 with spin–orbit coupling isn't set up here for magnets. The change that the coupling makes in r²SCAN+rVV10 would leave a gap of 1.13 eV, but what it does to this partly filled shell there needn't hold in HSE06.", "The remaining notes are on the crystal's structure and ground state.", "The ground state's moments on plutonium are the spins alone, without the orbital moments that spin–orbit coupling brings. The real moments on plutonium, and their order, may be quite different, or they may vanish.", "The magnetic order is undecided, since an order that lay near or below parallel spins in rougher runs has no final run on this structure.", "A distortion to a lower symmetry strains the crystal by up to 0.5% and shifts atoms by up to 0.06 Å, which is averaged out in the structure that is given."]}, "run_times": {"this_property": ["HSE06 single point with band energies, 2 runs (11 atoms, 24 k-points, bands at 5 k-points, spin-polarised): 8.2 to 8.4 min each on 16 vCPUs (Intel Xeon).", "PBEsol+U single point, 2 runs (11 atoms, 12 k-points, spin-polarised): 33 s to 1.8 min each on 4 vCPUs (Intel Xeon).", "PBEsol+U search for the lowest filling of the orbitals (11 atoms, 12 k-points, spin-polarised, light settings): 3.1 min on 4 vCPUs (Intel Xeon).", "Together these used 4.8 vCPU-hours."]}}